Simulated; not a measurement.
{"formula": "Mg3TeO6", "space_group": "R3", "property": "lattice thermal conductivity", "of": {"temperature_K": 300}, "method": {"name": "the phonons' Boltzmann equation with three-phonon, four-phonon and isotope scattering, and wave-like tunnelling between branches, on forces from r²SCAN", "program": "The DFT code, phono3py 4.13 and FourPhonon 1.3, with our own scripts for the force constants", "known_error": "In our test of r²SCAN near 300 K on 44 crystals that are bonded in three dimensions, it lay typically 13% above single crystals' measured values and 50% above polycrystals', and one in ten was off by a factor of 2."}, "notes": ["The conductivity is a mean over directions, for the perfect lattice as it is at 0 K, whether or not that survives to this temperature.", "The force constants were fitted to the forces in 142 randomly displaced supercells, with Born charges found by perturbation theory with r²SCAN.", "The strongest bonds set the cubic forces' share, which says little of a loosely held atom.", "The carriers' medians are weighted by the heat that each mode carries, and that of the free path needn't be the product of the other two. These medians follow whichever modes still carry the heat, so more scattering can raise them.", "Branches are counted from the lowest at each wavevector.", "The phonons' mesh has 1,089 wavevectors, and a listed mode's share of the heat is that of all its equivalent wavevectors together. The modes nearest Γ also stand for the longer waves that the mesh misses, so their shares, and those of the lowest frequencies, depend on the mesh.", "Tunnelling between branches is in the conductivity, and is left out of the shares of the heat and of the medians.", "The crystal is taken as perfectly ordered, and any mixing of its elements on one kind of site, as in a solid solution, would usually lower the conductivity, and greatly if their masses differ widely.", "An element's sites are numbered in the order in which the structure lists them.", "Wavevectors q are in the reciprocal axes of the conventional cell.", "The values leave out spin–orbit coupling.", "The remaining notes are on the crystal's structure and ground state.", "The gap in r²SCAN is typically 20 to 30% too narrow, by our tests."], "caution": "The crystal's structure or ground state is in some doubt; see the notes after the results.", "values": {"conductivity_W_per_m_K": 11, "conductivity_by_axis_W_per_m_K": {"a": 11, "b": 11, "c": 11}, "isotopically_pure_conductivity_W_per_m_K": 12, "conductivity_in_100_nm_grains_W_per_m_K": 6.7, "conductivity_by_axis_within_one_100_nm_grain_W_per_m_K": {"a": 6.9, "b": 6.9, "c": 6.3}, "frequency_below_which_heat_is_carried_in_100_nm_grains_cm-1": {"50%": 111, "90%": 270}, "percent_of_heat_by_the_lowest_three_branches_in_100_nm_grains": 84, "lattice_thermal_diffusivity_mm2_per_s": 4.0, "isochoric_heat_capacity_MJ_per_m3_K": 2.82, "heat_carriers": {"median_free_path_nm": 51, "median_speed_km_per_s": 4.1, "median_lifetime_ps": 12, "percent_of_heat_capacity_that_carries_half_the_heat": 0.74}, "frequency_below_which_heat_is_carried_cm-1": {"50%": 87, "90%": 179}, "percent_of_heat_by_frequency_cm-1": {"0 to 50": 19, "50 to 100": 38, "100 to 150": 28, "150 to 200": 5, "200 to 250": 3, "250 to 300": 2, "over 300": 5}, "percent_of_heat_by_branch": {"1": 21, "2": 40, "3": 30, "4": 1, "5": 2, "6": 1, "7 to 30": 7}, "modes_that_carry_the_most_heat": [{"branch": 3, "at": "q = (1/11, 0, 0)", "equivalent_wavevectors": 6, "frequency_cm-1": 53, "speed_km_per_s": 7.7, "lifetime_ps": 42, "percent_of_heat": 7.9}, {"branch": 2, "at": "q = (1/11, 0, 1/3)", "equivalent_wavevectors": 6, "frequency_cm-1": 48, "speed_km_per_s": 4.5, "lifetime_ps": 81, "percent_of_heat": 5.2}, {"branch": 2, "at": "q = (1/11, 0, 0)", "equivalent_wavevectors": 6, "frequency_cm-1": 30, "speed_km_per_s": 4.4, "lifetime_ps": 65, "percent_of_heat": 4.0}, {"branch": 3, "at": "q = (0, 0, 1/3)", "equivalent_wavevectors": 2, "frequency_cm-1": 60, "speed_km_per_s": 7.3, "lifetime_ps": 45, "percent_of_heat": 3.5}, {"branch": 1, "at": "q = (0, 1/11, 1/3)", "equivalent_wavevectors": 6, "frequency_cm-1": 46, "speed_km_per_s": 4.4, "lifetime_ps": 44, "percent_of_heat": 2.7}, {"branch": 1, "at": "q = (1/11, 0, 0)", "equivalent_wavevectors": 6, "frequency_cm-1": 28, "speed_km_per_s": 4.3, "lifetime_ps": 43, "percent_of_heat": 2.5}, {"branch": 2, "at": "q = (0, 1/11, 1/3)", "equivalent_wavevectors": 6, "frequency_cm-1": 48, "speed_km_per_s": 4.5, "lifetime_ps": 32, "percent_of_heat": 2.1}, {"branch": 3, "at": "q = (1/11, 0, 1/3)", "equivalent_wavevectors": 6, "frequency_cm-1": 78, "speed_km_per_s": 7.0, "lifetime_ps": 13, "percent_of_heat": 2.0}], "heat_capacity_weighted_anharmonic_linewidth_percent_of_frequency": 1.1, "cubic_forces_at_classical_thermal_displacements_percent_of_harmonic": 13, "four_phonon_percent_of_heat_carrying_phonons_scattering": 3, "tunnelling_percent_of_conductivity": 2}, "structure": {"cell": {"a": 5.146, "c": 13.839}, "sites": [["Mg", "3a", 0, 0, 0], ["Mg", "3a", 0, 0, 0.2104], ["Mg", "3a", 0, 0, 0.4938], ["Te", "3a", 0, 0, 0.6991], ["O", "9b", 0.0352, 0.6983, 0.7698], ["O", "9b", 0.0451, 0.372, 0.2761]], "relaxed_in": "r²SCAN", "starting_structure": "a calculated one from the Open Quantum Materials Database"}, "ground_state": {"method": "r²SCAN", "program": "dft", "energy_above_hull_meV_per_atom": 10, "magnetic_order": "none"}, "notes_on_the_results": {"notes": ["The conductivity would be 3% higher without four-phonon scattering, and 1% lower in the relaxation-time approximation.", "Our own correction for the longest sound waves, which phono3py's mesh samples poorly, gives 14% of the conductivity.", "The grains' walls are taken to scatter every phonon. The conductivity in grains includes 0.28 W/(m K) of tunnelling, which was calculated again with the walls' scattering added to the modes' widths. The values by axis within one grain include tunnelling.", "By the fitted force constants, the lowest optical mode at Γ is 224 cm⁻¹, moving the atoms mostly along c, with 77% of its kinetic energy on Mg (49% on Mg1 and 24% on Mg2) and 16% on Te; and the lowest mode of the waves that double the cell, at q = (0, 0, 3/2), is 116 cm⁻¹, moving the atoms mostly perpendicular to c, with 57% of its kinetic energy on Te, 29% on O (15% on O1 and 13% on O2) and 15% on Mg (10% on Mg1). A mode can be low because its atoms are heavy, so these shares needn't show which atom is held most loosely.", "A separate calculation of its harmonic spectrum, by frozen waves, found no imaginary mode at its own wavevectors.", "The remaining notes are on the crystal's structure and ground state.", "The crystal lies 10 meV per atom above another structure of this formula, one from the Materials Project in space group R-3."]}, "run_times": {"this_property": ["Drawing of randomly displaced supercells: 2 s on 4 vCPUs (AMD EPYC).", "r²SCAN single point, 144 runs: from 7 s (30 atoms, 9 k-points) to 24 s (50 atoms, 9 k-points) on 4 vCPUs (AMD EPYC), summing to 37 min.", "r²SCAN single point, 2 runs (50 atoms, 12 k-points): 8 to 11 s each on 16 vCPUs (AMD EPYC).", "r²SCAN DFPT permittivity and Born charges with their ground state (10 atoms, 98 k-points, further k-points of its own for the field's response): 10 s on 16 vCPUs (AMD EPYC).", "phono3py and FourPhonon, phonon Boltzmann transport with three-phonon scattering and randomly sampled four-phonon processes, after a fit of force constants to given forces (10 atoms, 1,089 three-phonon q-points): 5.1 min on 16 vCPUs (AMD EPYC).", "Together these used 3.9 vCPU-hours."]}}